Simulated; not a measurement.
{"formula": "OsCl2F3", "space_group": "P-1", "property": "Bader charges", "method": {"name": "r²SCAN+rVV10, with Bader's analysis of the density", "program": "our DFT code", "known_error": "In our tests on over 100 crystals, our DFT code's and VASP's mean charges of an element differed by 0.01 e in the median, and by about 0.3 e at most, in perchlorates, where our DFT code's match a calculation with all the electrons."}, "notes": ["Sites are numbered by element in the order of the structure's list, and are given only where an element's atoms differ by 0.05 e or more.", "A Bader charge is not an oxidation state: in a salt it's usually smaller, and in an alloy it also counts how the atoms share the space.", "Our own script averages the atoms' charges, and gives any maximum of the density on a bond between two like atoms of a non-metal or metalloid to those atoms.", "The values leave out spin–orbit coupling.", "The remaining notes are on the crystal's structure and ground state.", "Without a U, the gap in r²SCAN+rVV10 of a compound with moments on an open d shell can be several times too narrow.", "With spin–orbit coupling a gap in r²SCAN+rVV10 is usually too narrow, so it needn't be nearer the real one than the gap without.", "The magnetic orders were compared without spin–orbit coupling, which is strong on Os, and can change which is lowest.", "r²SCAN+rVV10 can choose the wrong magnetic order, or give one to a crystal that really has none."], "values": {"mean_charges_e": {"Os": 2.27, "Cl": -0.27, "F": -0.58}, "charges_of_unlike_sites_e": {"Cl1": -0.22, "Cl2": -0.31, "F1": -0.63, "F2": -0.53, "F3": -0.57}, "mean_basin_volumes_Å3": {"Os": 11.8, "Cl": 27.7, "F": 14.8}}, "structure": {"cell": {"a": 5.795, "b": 6.294, "c": 6.804, "alpha": 71.62, "beta": 74.6, "gamma": 84.64}, "sites": [["Os", "2i", 0.122, 0.2007, 0.2834], ["Cl", "2i", 0.2896, 0.5157, 0.2366], ["Cl", "2i", 0.4646, 0.0063, 0.2506], ["F", "2i", 0.0629, 0.1021, 0.6063], ["F", "2i", 0.1235, 0.2459, 0.001], ["F", "2i", 0.1885, 0.6729, 0.6724]], "relaxed_in": "r²SCAN+rVV10", "starting_structure": "a calculated one from the Alexandria database"}, "ground_state": {"method": "r²SCAN+rVV10", "program": "our DFT code", "energy_above_hull_meV_per_atom": 25, "magnetic_order": "antiferromagnetic"}, "run_times": {"this_property": ["Our DFT code, r²SCAN+rVV10 single point with Bader charges (12 atoms, 180 k-points, spin-polarised): 27 s on 16 vCPUs (AMD EPYC)."]}}